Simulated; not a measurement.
{"title": "A matched pair for the selective deposition of Mo: Mo(PhEt)₂, with pyridine as the inhibitor, on Mo(110) and on Si₃N₄", "precursor": "Mo(PhEt)₂ [bis(ethylbenzene)molybdenum]", "inhibitor": "pyridine", "co-reactant": "H₂ [hydrogen]", "series": ["Selective deposition: each precursor, after pyridine, on two surfaces. The first is bare Mo(110), and the second is amorphous Si₃N₄ with 4.3 NH₂ and 4.3 NH per nm²", "Selective deposition: Mo(PhEt)₂ [bis(ethylbenzene)molybdenum], after each inhibitor, on two surfaces. The first is bare Mo(110), and the second is amorphous Si₃N₄ with 4.3 NH₂ and 4.3 NH per nm²"], "method": "Plane-wave PAW DFT, on periodic slabs. Learned potentials quenched any glass and proposed the poses and paths, and r²SCAN+rVV10 refined the lowest, so it gives the structures, bond lengths and charges. The other functionals' energies are single points on those structures, with hybrids only where the slab has a gap. A lower pose or path may exist, and only a few sorts of first reaction were searched. On a layer those were up to three sorts at what is left of the surface, and one attack on the inhibitor.", "known_errors": "Such calculations failed our test of whether they predict a measured selectivity. A kinetic rule, which we fixed beforehand, turned their energies into a call of growth on one surface, on the other, or with no selectivity. It was right for 22 of 50 published cases (44%), where always saying “no selectivity” is right for 25. Of the 25 selective cases it got 6 and had 3 backwards, and it called 9 of the other 25 selective. Where all the functionals agreed it was right for 19 of 38. On 24 further cases it got 11, as does that same guess. This tests the slabs, the energies and that rule together, and says nothing of any one energy's accuracy. The simpler comparisons of rates that are given here weren't tested themselves, and neither they nor the methods' agreement should be read as a forecast of whether or where a film grows. Each surface is one small, ideal patch, which is taken to stay as it is. A rate is that of the most reactive site that was found, however scarce, so a face with few such sites can seem as reactive as one with many. Steps, grain boundaries, dirt, later reactions, the precursor's decomposition in the gas and the growth of nuclei are left out, so a ratio of first steps' rates isn't a film's selectivity. This method's transition states missed our check against measurements: r²SCAN+rVV10 put 18 of 19, mostly of small molecules on silicon and metals, lower against the gas than experiments do, and was off by 0.38 eV on average (76% of their mean size, or 3.7 decades in a rate at 250 °C), and rev-vdW-DF2 by 0.30 eV (59%). A second check judged r²SCAN+rVV10's mean errors by pass marks that we fixed beforehand. Its measurements are mostly of small molecules, and its desorptions mostly of weakly bound ones, near 200 K. The 55 free-energy barriers to desorption from metals were 22% off, mostly too high, which passes, but is no better than guessing one value for all (rev-vdW-DF2 was 30% off, mostly too low, and misses). Without Au and Ag r²SCAN+rVV10's error is 32%, which would miss. The 31 on bare oxides and graphite were 18% off, which passes (rev-vdW-DF2 was 29% off, and misses). The 20 prefactors of desorption were 1.5 decades off, mostly too high, which only just passes, but is no better than guessing one value for all. The 16 free-energy barriers to a first reaction on metals were 26% off, mostly too low, which misses (rev-vdW-DF2 was 26% off, mostly too low, and misses). The 14 free-energy barriers to a layer's decomposition on metals were 51% off, mostly too high, which misses, and is no better than guessing one value for all (rev-vdW-DF2 was 50% off, and misses). The worst was four times too high, in a perfect layer that left its fragments no free site, and 3 more layers gave no value. The 10 chances that a precursor reacts at a collision were 4.2 decades off, too high in 8, which misses, and is no better than guessing one value for all (rev-vdW-DF2 was 4.0 decades off, too high in 8, and misses). About half of those references are our estimates from the dose that saturates a face, whereas the calculation is for its best site. The 12 chances that H₂ or CH₄ reacts at a collision with a metal were 1.6 decades off, too high in 12, which passes (rev-vdW-DF2 was 1.0 decades off, too high in 10, and passes). The 43 full layers' densities were 27% off, which misses. On metals the outcome was right for 42 of 43 molecules that react on heating, and 18 of 27 that leave whole, which misses. Another 5 of its slowest cases hadn't ended. No rate was checked for a precursor of Mo, Ru or Hf, on a native oxide, or for any precursor on a layer. The Si₃N₄ slab isn't in its lowest form. The values here count from the slab as it was prepared, unless they say otherwise.", "definitions": "Energies are electronic ones, in eV, with no zero-point term. A binding energy, a top and a reaction energy count from the surface and the molecule apart, and are negative where they lie lower. A reaction's top is its highest saddle, or what stands in for one, and its products may lie higher still. Its barrier is that top above the whole molecule's bound state, as it's given. No barrier was searched between that state and the gas or a path's start, so the desorption barrier is taken as the binding's size. A reaction's values are those of the site where its path was followed, and its product may lie lower at another. A table of the fastest reaction's rates takes each method's own fastest at each temperature. But on a layer each reaction's way in from the gas was followed too, and gives the top where it's the harder step. A layer's loss counts from the intact layer, with any co-reactant apart. It's that of one of the better-held molecules, so a weaker one may go sooner, and the last ones later. A method that has no value for it is given r²SCAN+rVV10's in the fates. Those and the uptakes are a freshly dosed layer's, before any co-reactant. A star marks what is bound to the surface, and ·H a molecule or ligand that has taken up a hydrogen.", "rates": {"about": "Rates are by transition-state theory, from each named method's energies on r²SCAN+rVV10's structures, with a value for each temperature. The spread is the range of the methods' logarithms. rev-vdW-DF2 and optB88-vdW are close kin, so their agreement shows little. Gases are ideal, with their translation, rigid rotation, symmetry number and spin. Calculated vibrations are r²SCAN+rVV10's harmonic ones, of the whole molecule and of the surface's light atoms that it engages. A small imaginary one counts as real, and any under 50 cm⁻¹ is raised to that. Estimated vibrations come from a rule of ours, which turns a gas's rigid motions into soft vibrations and is fitted to calculated ones, so their prefactors are only typical ones. On 919 calculated states, most of them outside that fit, it misses the free energy's thermal part by 12% on average (about 13-fold in a rate at 280 °C), and by far more with bulky ligands, so it's shifted to match a like calculated state where there is one. For a bulky precursor that is bonded or reacting on an insulator's layer, that shift instead comes from fits of ours to how tightly its structure is held, made on about 4,000 calculated states. With each face left out in turn, they miss those states' thermal part by 5% on average (about threefold in a rate at 250 °C). They're less sure in the most crowded states, and at a top that is no saddle. On a conductor's layer the same fits are used, and are less sure, since they were made on insulators. They're corrected there by half of their mean miss on the clean face, for that precursor or else for others. Every site is taken to cover 0.2 nm², to match the calculated one, to ignore its neighbours and to trap each molecule that strikes it while it's empty. Desorption follows from that by detailed balance. “At once” marks a constant over kT/h, about 10¹³ s⁻¹, where this theory fails and no spread is given. A reaction's rate is how fast an unreacted site is converted for good, if that were its only reaction. A product can fall back until its by-product leaves, or until a further step uses it up, which is assumed to take a second. Only the time that a site spends unreacted is counted, so a rate can exceed that step's. A layer's group that leaves as a molecule counts as lost only once it's in the gas. An H atom that splits off an arriving molecule on a metal is assumed not to return. The rate includes the wait for a molecule, so it can't exceed the collisions, and methods that all reach that limit may still differ on the barrier. Tunnelling, other conformers and a weakly bound molecule's free gliding are left out, so the spread isn't the whole error. These are single steps on an ideal face, and not rates of growth.", "celsius": [150, 250, 350], "pressures_Pa": {"precursor": 10, "inhibitor": 100, "co-reactant": 100}}, "surfaces": {"Mo(110)": {"is": "bare Mo(110)", "work_function_eV": {"r²SCAN+rVV10": 4.74}}, "Si₃N₄": {"is": "amorphous Si₃N₄ with 4.3 NH₂ and 4.3 NH per nm²", "note": "This is one patch of 1.2 nm² of one glass, whose sites differ from each other and from other patches'. Its top has tetrahedra that share an edge, which may be unusually reactive.", "slab's_band_edges_from_the_vacuum_eV": {"r²SCAN+rVV10": {"highest_filled": -4.53, "lowest_empty": -0.76}, "HSE06-D3(BJ)": {"highest_filled": -5.15, "lowest_empty": -0.75}}}}, "inhibitor_on_the_clean_surfaces": {"Mo(110)": {"cell": "1.12 nm², 64 atoms before the gas, 3×3 k-points and 510 eV", "whole_molecule": {"held_by": "1 bond between its N and the face's Mo and 9 bonds between its C and the face's Mo", "shortest_distances_Å": {"its N to the face's Mo": 2.08, "its C to the face's Mo": 2.2}, "its_most_stretched_bond": "C–N, by 6%", "bader_charge_of_the_bound_molecule_e": -1.15, "binding_energy_eV": {"r²SCAN+rVV10": -3.17, "rev-vdW-DF2": -2.86, "optB88-vdW": -2.65, "spread": "0.52 eV (16%)"}, "vibrations": "calculated", "desorption": {"log10_prefactor_per_second_at_250_C": 18.3, "log10_rate_constant_per_second": {"r²SCAN+rVV10": [-19.7, -12.4, -7.5], "rev-vdW-DF2": [-16.0, -9.4, -5.0], "optB88-vdW": [-13.6, -7.4, -3.3], "spread": [6.1, 5.0, 4.2]}}}, "fastest_reaction_by_r²SCAN+rVV10_at_250_C": {"equation": "pyridine → C₅H₄N* + H*, by C–H scission", "doubts": ["Some of these results are doubtful; see the notes after them."], "sort": "scission of one of its C–H bonds", "lengths_at_its_top_Å": {"C–H, parting": 1.66}, "bader_charge_of_the_gas's_atoms_at_its_end_e": -1.78, "barrier_eV": {"r²SCAN+rVV10": 0.82, "rev-vdW-DF2": 0.76, "optB88-vdW": 0.78, "spread": "0.06 eV (7%)"}, "top_eV": {"r²SCAN+rVV10": -2.35, "rev-vdW-DF2": -2.1, "optB88-vdW": -1.87, "spread": "0.48 eV (20%)"}, "reaction_energy_eV": {"r²SCAN+rVV10": -3.29, "rev-vdW-DF2": -2.95, "optB88-vdW": -2.74, "spread": "0.55 eV (17%)"}, "vibrations": "calculated", "log10_prefactor_per_second_at_250_C": 13.4, "notes_on_the_results": {"doubts": ["By r²SCAN+rVV10 at 250 °C its H could return within a second, so its rate holds only if that H is carried off."]}}, "log10_rate_of_the_fastest_reaction_per_site_per_second": {"r²SCAN+rVV10": [4.9, 5.4, 5.4], "rev-vdW-DF2": [5.3, 5.4, 5.4], "optB88-vdW": [5.2, 5.4, 5.4], "spread": [0.4, 0.0, 0.0]}}, "Si₃N₄": {"cell": "1.16 nm², 105 atoms before the gas, 1×1 k-points and 510 eV", "whole_molecule": {"held_by": "1 bond between its N and the face's Si", "shortest_distances_Å": {"its N to the face's Si": 2.22}, "bader_charge_of_the_bound_molecule_e": 0.0, "binding_energy_eV": {"r²SCAN+rVV10": -0.68, "rev-vdW-DF2": -0.63, "optB88-vdW": -0.75, "HSE06-D3(BJ)": -0.72, "ωB97M-V": -0.72, "spread": "0.12 eV (18%)"}, "vibrations": "calculated", "desorption": {"log10_prefactor_per_second_at_250_C": 17.0, "log10_rate_constant_per_second": {"r²SCAN+rVV10": [10.3, 11.6, 12.4], "rev-vdW-DF2": [10.9, 12.1, 12.9], "optB88-vdW": [9.5, 10.9], "HSE06-D3(BJ)": [9.8, 11.2, 12.1], "ωB97M-V": [9.8, 11.2, 12.1]}}}, "reactions": "None was found, of the sorts that are searched."}}, "inhibitor_layers": {"Mo(110)": {"form": "a layer of C₅H₄N from pyridine, held by N–Mo and C–Mo bonds (pyridine → C₅H₄N* + ½ H₂)", "molecules_in_the_cell": 7, "molecules_per_nm2": 4.6, "height_Å": 5.1, "bonds_to_the_face": {"C–Mo": {"for_each_molecule": 2.7, "mean_Å": 2.32}, "N–Mo": {"for_each_molecule": 2.3, "mean_Å": 2.28}}, "share_of_the_face_hidden_from_above": 0.93, "widest_opening_from_above_Å": 1.1, "widest_opening_with_one_missing_Å": 1.5, "energy_of_adding_the_first_eV": {"r²SCAN+rVV10": -2.46, "rev-vdW-DF2": -2.28, "optB88-vdW": -2.1, "spread": "0.36 eV (15%)"}, "loss_by_H₂": {"equation": "C₅H₄N* + H₂ → pyridine + H*", "doubts": ["Some of these results are doubtful; see the notes after them."], "top_eV": {"rev-vdW-DF2": 0.14, "optB88-vdW": 0.24}, "reaction_energy_with_the_by_product_in_the_gas_eV": {"r²SCAN+rVV10": 0.96, "rev-vdW-DF2": 0.82, "optB88-vdW": 0.85, "spread": "0.14 eV (15%)"}, "vibrations": "calculated", "log10_rate_per_molecule_per_second": {"r²SCAN+rVV10": [-11.6, -5.9, -2.1], "rev-vdW-DF2": [-7.7, -2.7, 0.4], "optB88-vdW": [-7.2, -2.4]}, "notes_on_the_results": {"doubts": ["Its path passes through a minimum at -1.45 eV in r²SCAN+rVV10, and its rate includes the wait there, with another state's vibrations standing in for that minimum's.", "Its saddle is DFT's version of a proposed path's top, and wasn't joined to the reactants and the product, so a higher one may lie on the way.", "The saddle relaxes back to a split H₂, whose energy is known only in r²SCAN+rVV10. The other methods' rates shift that by their median difference in 35 like losses on this face.", "The layer is crowded, in that its weakest molecule gains 1.4 eV less than a lone one in r²SCAN+rVV10. Any one molecule's loss can relieve that, so a fast loss may only thin the layer."]}}}, "Si₃N₄": {"no_layer": "No layer was built, since by r²SCAN+rVV10 the whole molecule leaves within a second even at 100 °C, and no reaction that was found would leave a lasting product within an hour at 1 kPa and up to 400 °C."}}, "precursor_on_a_full_layer": {"Mo(110)": {"cell": "1.54 nm², with 158 atoms in the slab and its layer, 2×2 k-points and a cutoff of 510 eV", "whole_molecule": {"held_by": "no bond or hydrogen bond, going by distances", "shortest_distances_Å": {"its C to an inhibitor's H": 2.56}, "height_of_its_Mo_above_the_undisturbed_layer's_highest_heavy_atom_Å": 3.2, "bader_charge_of_the_bound_molecule_e": 0.01, "binding_energy_eV": {"r²SCAN+rVV10": -0.8, "rev-vdW-DF2": -0.67, "optB88-vdW": -0.98, "spread": "0.31 eV (39%)"}, "vibrations": "estimated", "desorption": {"log10_prefactor_per_second_at_250_C": 18.4, "log10_rate_constant_per_second": {"r²SCAN+rVV10": [10.2, 11.8, 12.9], "rev-vdW-DF2": [11.8, "at once", "at once"], "optB88-vdW": [8.1, 10.1, 11.4], "spread": [3.7, null, null]}}}, "fastest_reaction_by_r²SCAN+rVV10_at_250_C": {"equation": "Mo(PhEt)₂ → C₁₆H₁₉Mo* + H*, by C–H scission", "doubts": ["Some of these results are doubtful; see the notes after them."], "sort": "scission of one of its C–H bonds", "lengths_at_its_top_Å": {"C–H, parting": 1.63}, "barrier_eV": {"r²SCAN+rVV10": 2.04, "rev-vdW-DF2": 2.01, "optB88-vdW": 2.11, "spread": "0.10 eV (5%)"}, "reaction_energy_eV": {"r²SCAN+rVV10": 0.6, "rev-vdW-DF2": 0.79, "optB88-vdW": 0.56, "spread": "0.23 eV (38%)"}, "vibrations": "estimated", "log10_prefactor_per_second_at_250_C": 12.0, "notes_on_the_results": {"doubts": ["By r²SCAN+rVV10 at 250 °C its H could return within a second, so its rate holds only if that H is carried off."]}}, "log10_rate_of_the_fastest_reaction_per_site_per_second": {"r²SCAN+rVV10": [-15.7, -13.2, -11.5], "rev-vdW-DF2": [-16.9, -14.2, -12.3], "optB88-vdW": [-14.5, -12.2, -10.6], "spread": [2.4, 2.0, 1.7]}}}, "precursor_on_a_layer_with_one_molecule_missing": {"Mo(110)": {"cell": "1.54 nm², with 148 atoms in the slab and its layer, 2×2 k-points and a cutoff of 510 eV", "not_searched": ["No attack on the inhibitor was searched, since none of the usual sorts suits it and this precursor."], "whole_molecule": {"held_by": "no bond or hydrogen bond, going by distances", "shortest_distances_Å": {"its H to an inhibitor's H": 2.21}, "height_of_its_Mo_above_the_undisturbed_layer's_highest_heavy_atom_Å": 3.9, "bader_charge_of_the_bound_molecule_e": 0.0, "binding_energy_eV": {"r²SCAN+rVV10": -0.71, "rev-vdW-DF2": -0.53, "optB88-vdW": -0.81, "spread": "0.28 eV (39%)"}, "vibrations": "estimated", "desorption": {"log10_prefactor_per_second_at_250_C": 18.4, "log10_rate_constant_per_second": {"r²SCAN+rVV10": [11.3, 12.7, "at once"], "rev-vdW-DF2": ["at once", "at once", "at once"], "optB88-vdW": [10.2, 11.8, 12.8]}}}, "fastest_reaction_by_r²SCAN+rVV10_at_250_C": {"equation": "Mo(PhEt)₂ → C₁₆H₁₉Mo* + H*, by C–H scission", "sort": "scission of one of its C–H bonds", "lengths_at_its_top_Å": {"C–H, parting": 1.48}, "reaction_energy_eV": {"rev-vdW-DF2": -0.02, "optB88-vdW": -0.26}, "vibrations": "estimated", "log10_prefactor_per_second_at_250_C": 12.2}}}}